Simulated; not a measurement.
{"material": "amorphous Al₇₈Ta₁₅La₇ oxide", "family": "amorphous high-κ oxides", "design": {"base": "Al", "second": "Ta", "second_percent": 15, "third": "La", "third_percent": 7, "fourth": null, "fourth_percent": 0, "nitrogen": 0}, "nominal_atomic_percent": {"Al": 29.43, "La": 2.64, "O": 62.26, "Ta": 5.66}, "method": "The learned potential PET-MAD-S 1.6 cooled 6 melts of about 101 atoms (starting temperature 2900 to 3600 K) at 64 to 80 K/ps, with its pressure corrected to DFT's, to 45% of their starting temperature, and then to 300 K in a few ps. r²SCAN+rVV10 then relaxed each glass's atoms and volume at 0 K. Springs kept the hot anions from pairing. So fast a quench leaves more disorder than a real glass has, and the composition may really crystallise or unmix. VASP then calculated the cells in r²SCAN+rVV10 at one k-point, without spin. A cell counts as relaxed if no force is over 0.15 eV/Å. A learned potential proposes how the ions follow a strain or a field, and directions in which it slides are pinned. That can leave one cell's modulus a fifth too high. The moduli are Voigt's averages, an upper bound. Neighbours are counted within 1.32 times the cation's usual distance to its three nearest anions, and their means are over the cations. The mean bond length averages each kind of bond's median. The formation energy is from the elements' crystals and molecules, whose runs had their own cutoff and k-meshes, with no correction. The electrons' responses are plain r²SCAN's. The spectrum is of independent electrons on a finer mesh, with the empty bands raised by HSE06's shift. Tauc's line is fitted where α is 30,000 to 200,000 per cm, and no gap is given where it ends well below the cells' lowest transitions. The index is at 633 nm, from ε∞ in a finite field, with that spectrum's dispersion.", "check_against_measurements": {"summary": "Against measurements on dense films and bulk glasses of oxides and oxynitrides, this method's mean error, and its root-mean-square error in a change, were: density 1% low and 5% (45 cases); Young's modulus 18% low and 21% (29 cases); index 1% high and 3% (34 cases); dielectric constant κ 3% low and 37% (76 cases); Tauc gap 13% low and 23% (31 cases, and 1 with no value). Over amorphous materials of all sorts, they were 1% high and 2% for 50 bond lengths, and 1% high and 13% for 53 coordination numbers. No formation energy or thermal conductivity was compared.", "properties": {"density": {"bar": "met", "least_change_taken_as_resolved": "12%"}, "Young's modulus": {"bar": "missed, with an error in a change of 21% (23% among films), against a bar of 11% and 64% for predicting no change", "least_change_taken_as_resolved": "26%"}, "refractive index": {"bar": "missed, with an error in a change of 4.1% among films, against a bar of 3.5% and 19% for predicting no change", "least_change_taken_as_resolved": "7%"}, "dielectric constant κ": {"bar": "missed, with an error in a change of 37% (45% among films), against a bar of 15% and 90% for predicting no change", "least_change_taken_as_resolved": "57%"}, "Tauc gap": {"bar": "missed, with an error in a change of 23%, against a bar of 9% and 39% for predicting no change", "least_change_taken_as_resolved": "26%"}, "mean bond length": {"bar": "missed, with an error in a change of 2.7% among films, against a bar of 2% and 22% for predicting no change", "least_change_taken_as_resolved": "4%"}, "mean coordination number": {"bar": "missed, with an error in a change of 13% (15% among films), against a bar of 10% and 69% for predicting no change", "least_change_taken_as_resolved": "17%"}}}, "density_g_per_cm3": {"mean": 4.572, "standard_error": 0.048, "cells": 6}, "youngs_modulus_gpa": {"mean": 138.862, "standard_error": 5.715, "cells": 6}, "refractive_index": {"mean": 1.8, "standard_error": 0.012, "cells": 4}, "static_dielectric_constant": {"mean": 11.859, "standard_error": 0.704, "cells": 4}, "tauc_gap_ev": {"mean": 5.349, "standard_error": 0.104, "cells": 4}, "mean_coordination": {"mean": 5.018, "standard_error": 0.033, "cells": 6}, "mean_bond_length_angstrom": {"mean": 1.92, "standard_error": 0.006, "cells": 6}, "formation_energy_ev_per_atom": {"mean": -3.237, "standard_error": 0.003, "cells": 6}, "reuss_lower_bound_on_youngs_modulus_gpa": 121.124, "neighbours": {"Al": {"O": {"number": 4.629, "median_distance_angstrom": 1.808}}, "La": {"O": {"number": 7.688, "median_distance_angstrom": 2.576}}, "O": {"Al": {"number": 2.191, "median_distance_angstrom": 1.808}, "La": {"number": 0.327, "median_distance_angstrom": 2.576}, "Ta": {"number": 0.524, "median_distance_angstrom": 1.978}}, "Ta": {"O": {"number": 5.794, "median_distance_angstrom": 1.978}}}, "spectrum": {"note": "Near and below the gap it includes the defect states that so fast a quench leaves.", "photon_energy_ev": [4.3, 4.8, 5.3, 5.8, 6.3, 6.8, 7.3, 7.8, 8.3], "epsilon_2": [0.0, 0.001, 0.029, 0.195, 0.66, 1.375, 1.959, 2.292, 2.339]}, "notes_on_the_results": {"remarks": ["HSE06's highest filled and lowest empty levels at Γ, which may be a defect's, lie 4.99, 4.78, 5.09, 5.40 eV apart in the cells. It puts the six levels on each side of the gap 1.18 eV further apart, on average, than r²SCAN does.", "Tauc's line is fitted to the cells' mean r²SCAN spectrum of independent electrons, raised by that much, where α is 30,000 to 200,000 cm⁻¹. α first reaches 10,000 cm⁻¹ at 5.45 eV and 100,000 cm⁻¹ at 6.35 eV.", "The cells' own indices are 1.825, 1.804, 1.805, 1.765, and those cells' mean density is 4.591 g/cm³."]}, "run_times": ["melt and quench on the learned potential PET-MAD-S 1.6 (with VASP's single points, to correct its pressure), 6 runs (100 to 101 atoms): 4,938 to 5,905 s each on 4 vCPUs (AMD EPYC, Intel Xeon).", "r²SCAN+rVV10 relaxation in VASP, 6 runs (100 to 101 atoms): 326 to 703 s each on 16 vCPUs (AMD EPYC, Intel Xeon).", "r²SCAN response to a field in VASP, 4 runs (100 to 101 atoms): 1,532 to 1,843 s each on 16 vCPUs (AMD EPYC).", "r²SCAN+rVV10 force constants in VASP, 4 runs (100 to 101 atoms): 526 to 903 s each on 16 vCPUs (AMD EPYC, Intel Xeon).", "r²SCAN+rVV10 elastic constants in VASP, 6 runs (100 to 101 atoms): 844 to 1,369 s each on 16 vCPUs (AMD EPYC, Intel Xeon).", "HSE06 levels in VASP, 4 runs (100 to 101 atoms): 163 to 249 s each on 16 vCPUs (AMD EPYC, Intel Xeon).", "r²SCAN optical spectrum in VASP, 4 runs (100 to 101 atoms): 662 to 944 s each on 16 vCPUs (AMD EPYC)."]}